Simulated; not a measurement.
{"formula": "Sr2CaSn8", "space_group": "C2/m", "property": "Mössbauer parameters", "of": {"nucleus": "119Sn"}, "method": {"name": "r²SCAN", "program": "dft", "known_error": "In our tests its isomer shifts missed 27 measured ones by 0.12 mm/s on average, and its splittings were typically a quarter off, and too large for tin(II)."}, "notes": ["The parameters are for atoms at rest. Velocities are for the γ ray of 23.87 keV. The splitting has the sign of eQVzz, for the excited level's tabulated quadrupole moment Q of −132 mb (Stone, IAEA, INDC(NDS)-0833, 2021). A site's number counts its element's sites in the structure's order.", "The isomer shift is against CaSnO₃ or SnO₂, from the density at the nucleus by a straight line that is fitted to the measured shifts of 27 sites. How well it ranks similar crystals hasn't been tested.", "Spin–orbit coupling is left out, which can move the gradients at and beside Sn. In our tests it moved some heavy elements' by next to nothing, and Bi's in Bi₂Se₃ by over half.", "Where the asymmetry is near 1, the signs and Vzz's axis say little.", "The remaining notes are on the crystal's structure and ground state.", "r²SCAN puts grey tin, the reference for Sn, about 0.1 eV per atom too far below white tin, the metal (against the real difference in Mehl et al., arXiv:2010.07168). So a metal's formation energy can be about 0.1 eV too high for each Sn atom, as our fit to measured intermetallics also finds, with a wide scatter. That changes its energy above the hull only where elemental Sn is a competing phase."], "values": {"sites": {"Sn1": {"isomer_shift_mm_per_s": 2.35, "quadrupole_splitting_mm_per_s": 0.66, "Vzz_1e21_V_per_m2": -7.6, "asymmetry": 0.51, "Vzz_axis": "at 44° to its shortest bond (to Sn)"}, "Sn2": {"isomer_shift_mm_per_s": 2.48, "quadrupole_splitting_mm_per_s": -0.89, "Vzz_1e21_V_per_m2": 9.62, "asymmetry": 0.87, "Vzz_axis": "towards a neighbouring Sn"}, "Sn3": {"isomer_shift_mm_per_s": 2.36, "quadrupole_splitting_mm_per_s": 1.33, "Vzz_1e21_V_per_m2": -15.3, "asymmetry": 0.52, "Vzz_axis": "at 39° to its shortest bond (to Sn)"}}, "mean_isomer_shift_mm_per_s": 2.39}, "structure": {"cell": {"a": 17.251, "b": 6.391, "c": 6.312, "beta": 99.4}, "sites": [["Sr", "4i", 0.3282, 0, 0.1709], ["Ca", "2a", 0, 0, 0], ["Sn", "4i", 0.0869, 0, 0.5978], ["Sn", "4i", 0.4784, 0, 0.7512], ["Sn", "8j", 0.1694, 0.2556, 0.3173]], "relaxed_in": "r²SCAN", "starting_structure": "a calculated one from the Alexandria database"}, "ground_state": {"method": "r²SCAN", "program": "dft", "energy_above_hull_meV_per_atom": 117, "magnetic_order": "none"}, "notes_on_the_results": {"notes": ["By Löwdin's projections, Sn1's valence shell holds 1.51 s and 2.63 p electrons, of which the p orbital along the axis of Vzz holds 0.96 electrons, and the two across it 0.84 each on average; Sn2's valence shell holds 1.52 s and 2.56 p electrons, of which the p orbital along the axis of Vzz holds 0.78 electrons, and the two across it 0.89 each on average; Sn3's valence shell holds 1.47 s and 2.67 p electrons, of which the p orbital along the axis of Vzz holds 1.04 electrons, and the two across it 0.81 each on average. These counts move charge from anions to cations, so they compare only between sites with like neighbours, and to about 0.03 electron. In our tests such counts followed large changes of a gradient, but not always those of about 10%. In a few test crystals an s electron was worth about +3.6 mm/s of shift, and a p electron −0.4."]}, "run_times": {"this_property": ["r²SCAN single point with electric field gradients, 2 runs (11 atoms): 19 s (324 k-points) and 39 s (576 k-points) on 16 vCPUs (Intel Xeon).", "r²SCAN single point (11 atoms, 324 k-points): 27 s on 16 vCPUs (Intel Xeon).", "Together these used 23 vCPU-minutes."]}}